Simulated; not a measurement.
{"formula": "LaYAgGa", "space_group": "F-43m", "property": "optical response and colour of a metal", "method": {"name": "r²SCAN", "program": "dft", "known_error": "In our tests on 21 metals, its reflectance near 633 nm missed the measured one by 4 percentage points in the median, but by 19 to 28 in copper, TiN and AuAl₂, and in an earlier test by 38 in VN."}, "notes": ["The spectrum is that of independent particles, without local fields or spin–orbit coupling. The free electrons' damping isn't calculated, but taken as 0.1 eV. The transitions between bands are smeared by 0.1 eV, and their lifetimes, which would smooth peaks and dips, are left out.", "A reflectance is a flat surface's at normal incidence, and the colour is that of its mirror reflection in daylight. They and ε are means over polarisations. The film is free-standing and has that mean ε, and the sunlight is AM1.5G. The sphere is far smaller than the wavelength, and a value for a range is a mean over photon energy. The dip is the lowest clear local minimum from 390 to 750 nm, and its place is only rough.", "r²SCAN puts the filled d bands of Ag too high, so any transitions from them begin too low, in a true metal by some tenths of an eV. r²SCAN misplaces the f levels of La, so the transitions from or to them are unreliable.", "The lowest plasmon is taken as the first energy at which ε₁ rises through zero with an ε₂ under 2, or under 5 if that zero is sharp. The strongest peak of energy loss can lie far higher. Over 8 eV ε₁ often grazes zero, so the plasmon can be many eV wide, and another zero could have counted. Its energy hasn't been tested against measurement."], "values": {"unscreened_plasma_energy_of_free_electrons_eV": 2.21, "lowest_plasmon_eV": 12.03, "interband_onset_eV": null, "reflectance_percent": {"450 nm": 55, "550 nm": 52, "633 nm": 50, "650 nm": 51}, "permittivity_at_633_nm": {"ε1": 0.26, "ε2": 16}, "dip_in_reflectance": {"wavelength_nm": 610, "reflectance_percent": 49}, "interband_ε2": {"0.5 eV": 31, "0.75 eV": 69, "1 eV": 32, "1.25 eV": 27, "1.5 eV": 24, "2 eV": 16, "3 eV": 11, "5 eV": 5.6}, "colour_CIELAB": {"L*": 77, "a*": 1, "b*": -3, "C*": 3}, "sunlight_absorbed_by_an_opaque_piece_percent": 44, "daylight_through_a_10_nm_film_percent": 26, "absorption_of_a_small_sphere_in_water_um2_per_um3": {"400 to 700 nm": 17, "700 to 1350 nm": 5.6}, "mean_interband_ε2_from_800_to_2500_nm": 37}, "structure": {"cell": {"a": 7.43}, "sites": [["La", "4a", 0, 0, 0], ["Y", "4b", 0.5, 0.5, 0.5], ["Ag", "4c", 0.25, 0.25, 0.25], ["Ga", "4d", 0.75, 0.75, 0.75]], "relaxed_in": "r²SCAN", "starting_structure": "a calculated one from the Alexandria database"}, "ground_state": {"method": "r²SCAN", "program": "dft", "energy_above_hull_meV_per_atom": 48, "magnetic_order": "none"}, "notes_on_the_results": {"notes": ["The mean ε₁ first rises through zero at 0.43 eV, but with an ε₂ of 41 that is too damped to count as a plasmon. The lowest zero that is sharp, or has little loss, is the plasmon at 12.03 eV.", "Up to 8 eV, the mean ε₂ of the transitions between bands has local peaks of 71 at 0.8 eV, 9.6 at 4.7 eV, 7.8 at 5.5 eV and 3.0 at 7.4 eV. It is already over 1 at 0.3 eV, the lowest energy that is looked at, so no onset is given. A clear window, in which it stays under 1 just above the plasmon, is looked for only where the plasmon lies under 5 eV.", "Between 0.5 and 5 eV, a small sphere of it in water absorbs with its most prominent peak at 4.08 eV, where its cross-section for each volume is 61 μm² per μm³ and ε is −1.3 + 6.4i. By 5 eV that cross-section has risen further, to 90. The sphere's plasmon needs ε₁ near −3.5 and a small ε₂."]}, "run_times": {"this_property": ["r²SCAN single point with independent-particle optics (4 atoms, 8×8×8 k-mesh, 74 bands, k·p interpolation between the k-points): 27 s on 4 vCPUs (AMD EPYC)."]}}